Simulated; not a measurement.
{"formula": "Rb2Ba(CO3)2", "space_group": "R-3m", "property": "effective masses", "method": {"name": "r²SCAN without spin–orbit coupling or phonons, as the bare bands' conductivity masses, averaged over each edge's carriers at 300 K", "program": "The DFT code and BoltzTraP2 26.3.1", "known_error": "We have no test on bands as narrow as its holes', whose masses depend strongly on the functional, and whose real carriers often hop as small polarons, while in our tests the electrons' masses of 12 semiconductors were 8% off HSE06's."}, "notes": ["A carrier's mass is the harmonic mean over directions.", "The distance to the next band is the least at one k-point, among the states within 0.1 eV of the edge.", "The remaining notes are on the crystal's structure and ground state.", "The gap in r²SCAN is typically 20 to 30% too narrow, by our tests."], "values": {"electron_mass_mₑ": 0.74, "electron_masses_by_direction_mₑ": {"in the ab plane": 0.62, "along c": 1.2}, "electron_density_of_states_mass_mₑ": 0.75, "effective_density_of_conduction_states_at_300_K_per_cm3": 1.6e+19, "conduction_bottom_at": "Γ", "distance_to_the_next_conduction_band_eV": 1.46, "hole_mass_mₑ": 3.7, "hole_masses_by_direction_mₑ": {"in the ab plane": 2.6, "along c": 20}, "hole_density_of_states_mass_mₑ": 4.6, "effective_density_of_valence_states_at_300_K_per_cm3": 2.5e+20, "valence_top_at": "Γ", "distance_to_the_next_valence_band_eV": 0.0}, "structure": {"cell": {"a": 5.668, "c": 20.441}, "sites": [["Rb", "6c", 0, 0, 0.2016], ["Ba", "3a", 0, 0, 0], ["C", "6c", 0, 0, 0.4194], ["O", "18h", 0.1315, 0.8685, 0.5807]], "relaxed_in": "r²SCAN", "starting_structure": "a calculated one, made by putting other elements into a structure from the Materials Project or the Crystallography Open Database and relaxing it with the learned potential PET-OMat"}, "ground_state": {"method": "r²SCAN", "program": "dft", "energy_above_hull_meV_per_atom": 25, "magnetic_order": "none"}, "run_times": {"this_property": ["r²SCAN single point with band energies, 3 runs (11 atoms, 4×4×4 k-mesh): from 11 s (bands at 71 k-points) to 16 s (bands at 78 k-points) on 4 vCPUs (Intel Xeon), summing to 39 s.", "r²SCAN single point with band energies, 2 runs (11 atoms, 4×4×4 k-mesh, bands at 320 k-points): 6 to 9 s each on 16 vCPUs.", "BoltzTraP2, band interpolation and Boltzmann transport (11 atoms, 3 bands, 169 irreducible k-points): 3 s on 4 vCPUs (Intel Xeon).", "Together these used 6.8 vCPU-minutes."]}}